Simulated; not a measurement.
{"formula": "In7Ga3", "space_group": "P-1", "property": "surface energy and work function", "of": {"face": "(0 1 -1)", "terminations": ["In, with In at 0.47 Å and Ga at 0.76 Å beneath it as cut", "In, with Ga at 0.41 Å beneath it as cut"]}, "method": {"name": "r²SCAN on a slab", "program": "dft", "known_error": "In our r²SCAN tests, work functions were 0.2 eV too low on average and up to 0.7 (37 faces of 16 crystals), and five elements' mean surface energies within 21% of measurement; compounds' are untested."}, "notes": ["The surface stress is rough: in our test on one face of a metal, it went from 0.8 to 1.9 N/m with the mesh and the thickness.", "The cut breaks 13.9 In–Ga (2.80 to 3.05 Å) and 11.1 In–In (3.02 to 3.65 Å) bonds per nm², for the two new faces together.", "The slab's two sides differ, so its energy and stress are their means, and any pair of numbers is in the order of the terminations.", "The slab is bare and stoichiometric. A learned potential (PET-OMat) chose its cut and starting positions, from which r²SCAN relaxed it, with its middle held. A reconstruction may have been missed, and no other thickness was tried."], "caution": "Some of these results are doubtful; see the notes after them.", "values": {"mean_surface_energy_J_per_m2": 0.5, "work_function_eV": [3.97, 4.14], "mean_tensile_surface_stress_averaged_over_directions_N_per_m": 0.9, "outer_atoms_move_out_from_slab_middle_A": [{"In": -0.6}, {"In": -0.19}]}, "structure": {"cell": {"a": 4.536, "b": 8.454, "c": 7.466, "alpha": 120.41, "beta": 91.09, "gamma": 86.28}, "sites": [["In", "1a", 0, 0, 0], ["In", "2i", 0.1575, 0.6049, 0.4187], ["In", "2i", 0.2267, 0.0983, 0.6586], ["In", "2i", 0.4402, 0.6888, 0.944], ["Ga", "1c", 0, 0.5, 0], ["Ga", "2i", 0.372, 0.1964, 0.3408]], "relaxed_in": "r²SCAN", "starting_structure": "a calculated one from the Alexandria database", "slab": {"atoms": 20, "thickness_A": 13.7, "surface_cell": {"a": 4.54, "b": 7.96, "gamma": 92.9}}}, "ground_state": {"method": "r²SCAN", "program": "dft", "energy_above_hull_meV_per_atom": 51, "magnetic_order": "none"}, "notes_on_the_results": {"notes": ["Relaxing moves In atoms by up to 1.4 Å, so the values are of a face that has rearranged, and may no longer end as it was cut.", "Another cut of this face gives 0.48 J/m².", "The remaining notes are on the crystal's structure and ground state.", "The crystal's relaxation moved far from the starting structure."]}, "run_times": {"this_property": ["The learned potential PET-OMat, first guess at the structure, which DFT may not use (10 atoms): 6 s on 4 vCPUs (AMD EPYC).", "The learned potential PET-OMat, screening and relaxations of candidate slabs, 3 runs (at most 112 atoms): from 1.9 min (1 face) to 12 min (16 faces) on 16 vCPUs (AMD EPYC), summing to 15 min.", "r²SCAN relaxation in a fixed cell, 5 runs (cell with vacuum): from 44 s (20 atoms, 40 k-points, 9 steps) to 2.3 min (40 atoms, 24 k-points, 10 steps) on 16 vCPUs, summing to 6.0 min.", "r²SCAN single point, 10 runs: from 19 s (10 atoms, 864 k-points) to 1.7 min (40 atoms, 48 k-points, cell with vacuum) on 16 vCPUs, summing to 6.8 min.", "Together these used 7.5 vCPU-hours.", "These runs were for 5 cuts of its faces together."]}}